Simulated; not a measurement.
{"series": "The ions of NbO(NH2)ₙ, in the gas", "what_changes": "the number of NH2 ligands, n", "about": "These values are gathered from the members' own records, and the series may have further members that aren't given here. A pair of members is compared in the methods that have both. The methods disagree on it if two put it in opposite orders, each by more than any stated margin, and it's otherwise too close to tell if one is within that margin. Signs are counted likewise. A percentage is null where the mean size is within the margin. Agreement between methods doesn't show that they're right.", "quantities": [{"quantity": "the vertical ionisation energy, in eV", "methods_and_checks": ["Single points in PySCF, in a triple-zeta basis with diffuse functions (quadruple zeta for CCSD(T)), on ωB97X-D3(BJ) structures, with a shared spin–orbit shift and, unless the value is vertical, zero-point energy. A member may never have been made. The check that follows covers only the members that are marked as within it. On 24 measured vertical ionisation energies of transition metals' compounds (d⁰ and d¹⁰ halides and oxides, metallocenes and two carbonyls), ωB97M-V is off by a mean of 0.22 eV (2.3%), which passes the limit of 5% that was set beforehand, as do its trends."], "members": [{"member": "NbO", "ωB97M-V": 7.02, "PBE0-D3(BJ)": 7.31, "r²SCAN-D4": 7.48, "B2GP-PLYP-D3(BJ)": 7.1, "CCSD(T)": 7.18}, {"member": "NbO(NH2)", "ωB97M-V": 7.06, "PBE0-D3(BJ)": 7.12, "r²SCAN-D4": 7.09, "B2GP-PLYP-D3(BJ)": 6.95, "CCSD(T)": 7.0}, {"member": "NbO(NH2)2", "ωB97M-V": 7.32, "PBE0-D3(BJ)": 7.31, "r²SCAN-D4": 7.24, "B2GP-PLYP-D3(BJ)": 7.17, "CCSD(T)": 7.29}, {"member": "NbO(NH2)3", "note": "In the reference determinant of B2GP-PLYP-D3(BJ), NbO(NH2)3⁺ at the neutral's structure is a mixture of spins (⟨S²⟩ is 0.95, against 0.75 for a pure doublet), which makes B2GP-PLYP-D3(BJ) less sure. NbO(NH2)3 keeps 1 imaginary mode, of up to 79i cm⁻¹, which pushing the atoms that way didn't remove.", "ωB97M-V": 8.99, "PBE0-D3(BJ)": 8.62, "r²SCAN-D4": 8.39, "B2GP-PLYP-D3(BJ)": 8.82, "CCSD(T)": 8.87}], "agreement": {"margin": 0.05, "all methods": {"on_each_member's_sign": {"agree": 4, "disagree": 0}, "on_each_pair's_order": {"agree": 4, "disagree": 1, "too_close_to_tell": 1}}, "PBE0-D3(BJ) against ωB97M-V": {"on_each_member's_sign": {"agree": 4, "disagree": 0}, "on_each_pair's_order": {"agree": 4, "disagree": 0, "too_close_to_tell": 2}, "mean_difference": -0.0075, "mean_absolute_difference_as_percent_of_the_mean_size": 2.4, "mean_absolute_difference_in_changes_between_members_as_percent_of_their_mean_size": 33.2}, "r²SCAN-D4 against ωB97M-V": {"on_each_member's_sign": {"agree": 4, "disagree": 0}, "on_each_pair's_order": {"agree": 4, "disagree": 1, "too_close_to_tell": 1}, "mean_difference": -0.0475, "mean_absolute_difference_as_percent_of_the_mean_size": 3.8, "mean_absolute_difference_in_changes_between_members_as_percent_of_their_mean_size": 53.3}, "B2GP-PLYP-D3(BJ) against ωB97M-V": {"on_each_member's_sign": {"agree": 4, "disagree": 0}, "on_each_pair's_order": {"agree": 5, "disagree": 0, "too_close_to_tell": 1}, "mean_difference": -0.0875, "mean_absolute_difference_as_percent_of_the_mean_size": 1.7, "mean_absolute_difference_in_changes_between_members_as_percent_of_their_mean_size": 12.8}, "CCSD(T) against ωB97M-V": {"on_each_member's_sign": {"agree": 4, "disagree": 0}, "on_each_pair's_order": {"agree": 5, "disagree": 0, "too_close_to_tell": 1}, "mean_difference": -0.0125, "mean_absolute_difference_as_percent_of_the_mean_size": 1.2, "mean_absolute_difference_in_changes_between_members_as_percent_of_their_mean_size": 14.1}}}, {"quantity": "the adiabatic ionisation energy, in eV", "methods_and_checks": ["Single points in PySCF, in a triple-zeta basis with diffuse functions (quadruple zeta for CCSD(T)), on ωB97X-D3(BJ) structures, with a shared spin–orbit shift and, unless the value is vertical, zero-point energy. A member may never have been made. Each ion has the lowest form that any start reached. Other isomers weren't searched for, and may lie lower. The check that follows covers only the members that are marked as within it. On 23 measured adiabatic ionisation energies of transition metals' compounds (small oxides, carbonyls, Cp compounds and three monofluorides), ωB97M-V is off by a mean of 0.22 eV (2.9%), which passes the limit of 5% that was set beforehand, as do its trends."], "members": [{"member": "NbO", "note": "It's within the check.", "ωB97M-V": 6.98, "PBE0-D3(BJ)": 7.26, "r²SCAN-D4": 7.47, "B2GP-PLYP-D3(BJ)": 7.11, "CCSD(T)": 7.18}, {"member": "NbO(NH2)", "ωB97M-V": 6.83, "PBE0-D3(BJ)": 6.87, "r²SCAN-D4": 6.85, "B2GP-PLYP-D3(BJ)": 6.73, "CCSD(T)": 6.77}, {"member": "NbO(NH2)2", "ωB97M-V": 7.04, "PBE0-D3(BJ)": 6.99, "r²SCAN-D4": 6.95, "B2GP-PLYP-D3(BJ)": 6.9, "CCSD(T)": 7.01}, {"member": "NbO(NH2)3", "note": "NbO(NH2)3 keeps 1 imaginary mode, of up to 79i cm⁻¹, which pushing the atoms that way didn't remove.", "ωB97M-V": 8.79, "PBE0-D3(BJ)": 8.6, "r²SCAN-D4": 8.46, "B2GP-PLYP-D3(BJ)": 8.69, "CCSD(T)": 8.76}], "agreement": {"margin": 0.05, "all methods": {"on_each_member's_sign": {"agree": 4, "disagree": 0}, "on_each_pair's_order": {"agree": 5, "disagree": 1}}, "PBE0-D3(BJ) against ωB97M-V": {"on_each_member's_sign": {"agree": 4, "disagree": 0}, "on_each_pair's_order": {"agree": 5, "disagree": 1}, "mean_difference": 0.02, "mean_absolute_difference_as_percent_of_the_mean_size": 1.9, "mean_absolute_difference_in_changes_between_members_as_percent_of_their_mean_size": 25.3}, "r²SCAN-D4 against ωB97M-V": {"on_each_member's_sign": {"agree": 4, "disagree": 0}, "on_each_pair's_order": {"agree": 5, "disagree": 1}, "mean_difference": 0.0225, "mean_absolute_difference_as_percent_of_the_mean_size": 3.1, "mean_absolute_difference_in_changes_between_members_as_percent_of_their_mean_size": 43.3}, "B2GP-PLYP-D3(BJ) against ωB97M-V": {"on_each_member's_sign": {"agree": 4, "disagree": 0}, "on_each_pair's_order": {"agree": 5, "disagree": 1}, "mean_difference": -0.0525, "mean_absolute_difference_as_percent_of_the_mean_size": 1.6, "mean_absolute_difference_in_changes_between_members_as_percent_of_their_mean_size": 13.6}, "CCSD(T) against ωB97M-V": {"on_each_member's_sign": {"agree": 4, "disagree": 0}, "on_each_pair's_order": {"agree": 5, "disagree": 1}, "mean_difference": 0.02, "mean_absolute_difference_as_percent_of_the_mean_size": 1.1, "mean_absolute_difference_in_changes_between_members_as_percent_of_their_mean_size": 13.1}}}, {"quantity": "the adiabatic electron affinity, in eV", "methods_and_checks": ["Single points in PySCF, in a triple-zeta basis with diffuse functions (quadruple zeta for CCSD(T)), on ωB97X-D3(BJ) structures, with a shared spin–orbit shift and, unless the value is vertical, zero-point energy. A member may never have been made. Each ion has the lowest form that any start reached. Other isomers weren't searched for, and may lie lower. The check that follows covers only the members that are marked as within it. On 36 measured adiabatic electron affinities of transition metals' compounds (mostly oxides and carbonyls, with only two halides), ωB97M-V is off by a mean of 0.20 eV (9.8%), which passes the limit of 12% that was set beforehand, as do its trends."], "members": [{"member": "NbO", "note": "It's within the check. In the reference determinant of B2GP-PLYP-D3(BJ), NbO⁻ is a mixture of spins (⟨S²⟩ is 2.24, against 2.00 for a pure triplet), which makes B2GP-PLYP-D3(BJ) less sure.", "ωB97M-V": 1.16, "PBE0-D3(BJ)": 0.93, "r²SCAN-D4": 0.87, "B2GP-PLYP-D3(BJ)": 1.02, "CCSD(T)": 1.26}, {"member": "NbO(NH2)", "note": "The doublet of NbO(NH2)⁻ lies too close to its quartet to be sure of its spin.", "ωB97M-V": 0.99, "PBE0-D3(BJ)": 1.0, "r²SCAN-D4": 0.97, "B2GP-PLYP-D3(BJ)": 0.9, "CCSD(T)": 1.04}, {"member": "NbO(NH2)2", "ωB97M-V": 0.63, "PBE0-D3(BJ)": 0.49, "r²SCAN-D4": 0.45, "B2GP-PLYP-D3(BJ)": 0.64, "CCSD(T)": 0.75}, {"member": "NbO(NH2)3", "note": "NbO(NH2)3 keeps 1 imaginary mode, of up to 79i cm⁻¹, which pushing the atoms that way didn't remove.", "ωB97M-V": 0.12, "PBE0-D3(BJ)": 0.01, "r²SCAN-D4": -0.04, "B2GP-PLYP-D3(BJ)": -0.04, "CCSD(T)": 0.08}], "agreement": {"margin": 0.05, "all methods": {"on_each_member's_sign": {"agree": 3, "disagree": 0, "too_close_to_tell": 1}, "on_each_pair's_order": {"agree": 5, "disagree": 1}}, "PBE0-D3(BJ) against ωB97M-V": {"on_each_member's_sign": {"agree": 3, "disagree": 0, "too_close_to_tell": 1}, "on_each_pair's_order": {"agree": 5, "disagree": 1}, "mean_difference": -0.117, "mean_absolute_difference_as_percent_of_the_mean_size": 16.9, "mean_absolute_difference_in_changes_between_members_as_percent_of_their_mean_size": 21.6}, "r²SCAN-D4 against ωB97M-V": {"on_each_member's_sign": {"agree": 3, "disagree": 0, "too_close_to_tell": 1}, "on_each_pair's_order": {"agree": 5, "disagree": 1}, "mean_difference": -0.162, "mean_absolute_difference_as_percent_of_the_mean_size": 22.4, "mean_absolute_difference_in_changes_between_members_as_percent_of_their_mean_size": 23.9}, "B2GP-PLYP-D3(BJ) against ωB97M-V": {"on_each_member's_sign": {"agree": 3, "disagree": 0, "too_close_to_tell": 1}, "on_each_pair's_order": {"agree": 6, "disagree": 0}, "mean_difference": -0.095, "mean_absolute_difference_as_percent_of_the_mean_size": 13.8, "mean_absolute_difference_in_changes_between_members_as_percent_of_their_mean_size": 16.1}, "CCSD(T) against ωB97M-V": {"on_each_member's_sign": {"agree": 4, "disagree": 0}, "on_each_pair's_order": {"agree": 6, "disagree": 0}, "mean_difference": 0.0575, "mean_absolute_difference_as_percent_of_the_mean_size": 10.7, "mean_absolute_difference_in_changes_between_members_as_percent_of_their_mean_size": 15.2}}}, {"quantity": "the peak of the total cross section for ionisation by electrons, in Å²", "methods_and_checks": ["The binary-encounter-Bethe (BEB) model, on PySCF's Hartree–Fock orbitals with its threshold moved to DFT's ionisation energy, or on G₀W₀'s levels from ωB97X-D3(BJ). Both have core potentials beyond Ne. On 1 measured peak cross section of a transition metal's compound, BEB on Hartree–Fock's levels is off by 0.30 Å² (2.0%), but that is too few to judge."], "members": [{"member": "NbO", "BEB on Hartree–Fock's levels": 6.87, "BEB on G₀W₀'s levels": 7.9}, {"member": "NbO(NH2)", "BEB on Hartree–Fock's levels": 8.81, "BEB on G₀W₀'s levels": 10.4}, {"member": "NbO(NH2)2", "BEB on Hartree–Fock's levels": 10.9, "BEB on G₀W₀'s levels": 12.6}, {"member": "NbO(NH2)3", "note": "NbO(NH2)3 keeps 1 imaginary mode, of up to 79i cm⁻¹, which pushing the atoms that way didn't remove.", "BEB on Hartree–Fock's levels": 13.0, "BEB on G₀W₀'s levels": 15.3}], "agreement": {"BEB on G₀W₀'s levels against BEB on Hartree–Fock's levels": {"on_each_member's_sign": {"agree": 4, "disagree": 0}, "on_each_pair's_order": {"agree": 6, "disagree": 0}, "mean_difference": 1.66, "mean_absolute_difference_as_percent_of_the_mean_size": 16.7, "mean_absolute_difference_in_changes_between_members_as_percent_of_their_mean_size": 19.1}}}, {"quantity": "the mean static electronic polarisability, in Å³", "methods_and_checks": ["ωB97M-V without its VV10 term, in PySCF, with all electrons in x2c-TZVPPall and diffuse functions. The polarisability is the electronic part alone, from the dipole in small static fields. The check that follows covers only the members that are marked as within it. On 16 measured polarisabilities (of hydrides, halides, three metallocenes and OsO4), ωB97M-V is off by a mean of 0.31 Å³ (3.6%), which passes the limit of 6% that was set beforehand, as do its trends."], "members": [{"member": "NbO", "ωB97M-V": 15.2}, {"member": "NbO(NH2)", "ωB97M-V": 11.7}, {"member": "NbO(NH2)2", "ωB97M-V": 9.93}, {"member": "NbO(NH2)3", "note": "NbO(NH2)3 keeps 1 imaginary mode, of up to 79i cm⁻¹, which pushing the atoms that way didn't remove.", "ωB97M-V": 10.9}]}]}